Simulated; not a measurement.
{"formula": "Cs5HI4", "space_group": "I4", "property": "spin–orbit splittings at the band edges", "method": {"name": "r²SCAN with spin–orbit coupling", "program": "dft", "known_error": "In our tests on 11 semiconductors with no atom heavier than tellurium, r²SCAN's split-off energies were typically 5% under the measured ones (in Carrier and Wei, arXiv:cond-mat/0403409), while its gaps are usually too narrow, and its spin splittings have had only one test against measurement (Sakano et al., arXiv:1205.3005)."}, "notes": ["The bands, and so the gap, were made self-consistent with spin–orbit coupling, with no atom moved.", "Coordinates of k are in the reciprocal axes of the conventional cell.", "The remaining notes are on the crystal's structure and ground state.", "The gap in r²SCAN+rVV10 is typically 20 to 30% too narrow, by our tests."], "values": {"r²SCAN_gap_without_the_coupling_eV": 3.55, "r²SCAN_gap_with_the_coupling_eV": 3.54, "valence_top_at": "near k = (0.5, 0.33, 0.5)", "conduction_bottom_at": "zone-boundary point k = (0.5, 0.5, 0)", "valence_spin_splitting_meV": 0, "conduction_spin_splitting_meV": 0, "conduction_spin_splitting_coefficient_α_eV_Å": "under 0.05"}, "structure": {"cell": {"a": 11.706, "c": 7.583}, "sites": [["Cs", "2a", 0, 0, 0], ["Cs", "8c", 0.0926, 0.2688, 0.4514], ["H", "2a", 0, 0, 0.4171], ["I", "8c", 0.087, 0.3046, 0.9499]], "relaxed_in": "r²SCAN+rVV10", "starting_structure": "a calculated one from the Alexandria database"}, "ground_state": {"method": "r²SCAN+rVV10", "program": "dft", "energy_above_hull_meV_per_atom": 63, "magnetic_order": "none"}, "notes_on_the_results": {"notes": ["Without the coupling, neither edge is a threefold level that lies clear of the other bands, so no split-off energy is given.", "Spins at the valence edge: the band's two branches lie within 1 meV of each other. The edge lies 0.179 Å⁻¹ from the zone-boundary point k = (0.5, 0, 0.5), where time reversal makes them meet, and 4.6 meV higher than the band there. That is more than the splitting, so the edge has been moved by something else, and no linear coefficient describes it.", "Spins at the conduction edge: the band's two branches lie within 1 meV of each other. Near the zone-boundary point k = (0.5, 0.5, 0) they have no splitting that is linear in k, or one with a coefficient under 0.05 eV Å. The fit gives about 0.023, which is too small to be resolved here."]}, "run_times": {"this_property": ["r²SCAN single point, 2 runs (10 atoms): 15 s (3×3×3 k-mesh) and 33 s (96 k-points) on 4 vCPUs (Intel Xeon).", "r²SCAN single point with band energies, 2 runs (10 atoms, 3×3×3 k-mesh): 27 s (bands at 26 k-points) and 49 s (bands at 34 k-points) on 4 vCPUs (Intel Xeon).", "r²SCAN+SOC single point with band energies (10 atoms, 3×3×3 k-mesh, with a search for the band edges over many further k-points): 46 s on 16 vCPUs (Intel Xeon).", "Together these used 21 vCPU-minutes."]}}